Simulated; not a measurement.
{"guest": "Mg", "face": "Rh(211)", "about": "Mg in place of Rh, from the face inwards. That bears on whether it gathers at the face of a growing film of Rh, or is buried in it. The face was cut from the crystal with a = 3.81 Å. It has (111) terraces three atoms wide, between (100) steps. In r²SCAN+rVV10 a thinner clean slab has a lower magnetic state, which isn't used.", "method": "Plane-wave PAW DFT in VASP 6.6.1, with its usual datasets at 450 eV. rev-vdW-DF2 made the structures, from the proposals of the learned potential PET-MAD. RPBE, BEEF-vdW and r²SCAN+rVV10 are single points on those, with all lengths scaled to each one's own lattice. The face is an ideal one, in a small cell with no other defect, and energies are electronic unless they say otherwise. The slab is Rh56, 10.0 Å thick with its lowest 16 atoms held, in a cell of 0.71 nm² by 23.6 Å. Its k-mesh is 3×3 for structures and 4×4 shifted for energies, which are extrapolated from a Gaussian smearing of 0.2 eV, and have a dipole correction. The slab's runs have no spin, and each state was tested for a magnet from one start in rev-vdW-DF2. Against rev-vdW-DF2's, lengths are +1.2% in RPBE, +1.2% in BEEF-vdW, -0.3% in r²SCAN+rVV10. The guest is counted from solid Mg, and the atom that it replaces from solid Rh.", "search": "One Rh atom was replaced in each of 4 of its planes. At each site, PET-MAD relaxed 32 starts up to 1.5 Å off the site, and DFT the lowest one or two that stayed within 2.4 Å of it and left the other atoms on theirs. Any structure in which whole planes of the film had slid was set aside, even if lower, since these values are for the unfaulted film. The guest may be lower between the atoms, on top of the face, or where a neighbour has filled the site, none of which is sought here, and nor is any barrier.", "known_errors": ["Our check against measurements, mostly quoted ones, had only lone atoms in pure metals, with no halogen and only two on a lattice site. It added the interstitials' zero-point energies. For the deepest H's energy against the enthalpy of solution in the bulk, in 14 cases (H), rev-vdW-DF2 was off by a mean 0.11 eV (24% of their mean size), and by 21% in the changes between them, which met our mark. The first figure is 42% in RPBE, 52% in BEEF-vdW and 23% in r²SCAN+rVV10. For the face's state against the deepest, beside the enthalpy of segregation, in 15 cases (C, S, Si and H), rev-vdW-DF2 was off by a mean 0.29 eV (23% of their mean size), and by 56% in the changes between them, which missed our mark. The first figure is 25% in RPBE, 25% in BEEF-vdW and 30% in r²SCAN+rVV10. Those on a lattice site were off by 0.70 eV (50%) and 0.75 eV (79%), against measurements that we had marked beforehand as weak.", "In random samples, the differences between a case's states and tops moved by a mean 0.01 eV (1% of their mean size) and at most 0.10 eV, in 174 cases, with two more k-points each way in rev-vdW-DF2. Lone atoms' formation energies then moved by a mean 0.01 eV (1% of their mean size) and at most 0.14 eV, in 171 cases. The Bader charges' grid wasn't tested.", "Our DFT code, a second code with its own datasets, differed on the energies between states and tops by a mean 0.02 eV (1% of their mean size) and at most 0.14 eV, in 122 cases, and in r²SCAN+rVV10 by a mean 0.02 eV (1% of their mean size) and at most 0.15 eV, in 122 cases. It didn't repeat the formation energies.", "On lattice sites, a larger slab moved those differences in rev-vdW-DF2 by a mean 0.11 eV (13% of their mean size) and at most 0.53 eV, in 18 cases, and the formation energies by a mean 0.09 eV (5% of their mean size) and at most 0.59 eV, in 20 cases.", "Between the atoms, a larger slab moved those differences in rev-vdW-DF2 by a mean 0.08 eV (4% of their mean size) and at most 0.37 eV, in 9 cases, and the formation energies by a mean 0.05 eV (4% of their mean size) and at most 0.20 eV, in 9 cases.", "With three times the starts, on the same potential, 1 of 119 states and 1 of 15 tops were new or over 0.05 eV lower."], "sites": [{"site_under_the_outermost_atoms_Å": 0.0, "the_guest_lies": "in the site", "formation_energy_eV": {"rev-vdW-DF2": -1.86, "RPBE": -1.55, "BEEF-vdW": -1.64, "r²SCAN+rVV10": -1.84, "range": "0.31 eV, 18% of their mean size", "signs": "agree"}, "energy_over_that_at_4.5_Å_eV": {"rev-vdW-DF2": -1.27, "RPBE": -0.93, "BEEF-vdW": -0.96, "r²SCAN+rVV10": -1.25, "range": "0.34 eV, 31% of their mean size", "signs": "agree"}, "in_rev-vdW-DF2": {"move_off_the_site_Å": 0.26, "height_over_the_clean_face's_outermost_atoms_Å": 0.25, "nearest_neighbours_Å": {"Rh": [2.76, 2.79, 2.79, 2.79, 2.79, 2.8, 2.8]}, "bader_charge_e": 1.37, "largest_move_of_a_film_atom_Å": 0.08, "it_and_its_neighbours_Å": "Mg 0.00 0.00 0.25; Rh 1.70 -1.39 -1.43; Rh 1.69 2.20 0.01; Rh -1.82 -2.10 0.01; Rh 0.83 1.05 -2.20; Rh -0.86 -1.03 -2.20; Rh -0.88 2.47 -0.72; Rh -2.60 0.37 -0.72"}}, {"site_under_the_outermost_atoms_Å": 0.7, "the_guest_lies": "in the site", "formation_energy_eV": {"rev-vdW-DF2": -1.61, "RPBE": -1.4, "BEEF-vdW": -1.5, "r²SCAN+rVV10": -1.62, "range": "0.22 eV, 14% of their mean size", "signs": "agree"}, "energy_over_that_at_4.5_Å_eV": {"rev-vdW-DF2": -1.01, "RPBE": -0.78, "BEEF-vdW": -0.81, "r²SCAN+rVV10": -1.03, "range": "0.25 eV, 28% of their mean size", "signs": "agree"}, "in_rev-vdW-DF2": {"move_off_the_site_Å": 0.43, "height_over_the_clean_face's_outermost_atoms_Å": -0.31, "nearest_neighbours_Å": {"Rh": [2.7, 2.7, 2.71, 2.71, 2.76, 2.76, 2.97, 2.97, 3.02]}, "bader_charge_e": 1.46, "largest_move_of_a_film_atom_Å": 0.06, "it_and_its_neighbours_Å": "Mg 0.00 0.00 -0.31; Rh 2.65 -0.45 0.00; Rh 0.97 -2.50 0.00; Rh -0.73 2.35 -1.44; Rh -2.45 0.25 -1.44; Rh 1.87 1.99 -0.72; Rh -1.58 -2.23 -0.72; Rh 0.96 0.93 -2.96; Rh -0.72 -1.12 -2.96; Rh 1.82 -1.48 -2.22"}}, {"site_under_the_outermost_atoms_Å": 2.2, "the_guest_lies": "in the site", "formation_energy_eV": {"rev-vdW-DF2": -1.03, "RPBE": -1.03, "BEEF-vdW": -1.1, "r²SCAN+rVV10": -1.1, "range": "0.07 eV, 7% of their mean size", "signs": "agree"}, "energy_over_that_at_4.5_Å_eV": {"rev-vdW-DF2": -0.44, "RPBE": -0.41, "BEEF-vdW": -0.42, "r²SCAN+rVV10": -0.51, "range": "0.10 eV, 22% of their mean size", "signs": "agree"}, "in_rev-vdW-DF2": {"move_off_the_site_Å": 0.01, "height_over_the_clean_face's_outermost_atoms_Å": -2.24, "nearest_neighbours_Å": {"Rh": [2.62, 2.62, 2.66, 2.67, 2.69, 2.69, 2.71, 2.71, 2.71, 2.71, 2.75, 2.75]}, "bader_charge_e": 1.52, "largest_move_of_a_film_atom_Å": 0.04, "it_and_its_neighbours_Å": "Mg 0.00 0.00 -2.24; Rh 0.84 1.07 0.00; Rh -0.88 -1.03 0.00; Rh 1.70 -1.39 -3.74; Rh -1.69 1.38 -0.71; Rh -0.87 -1.06 -4.56; Rh 0.86 1.06 -4.56; Rh 1.72 2.09 -2.22; Rh -1.71 -2.10 -2.22; Rh -0.87 2.46 -3.00; Rh -2.58 0.36 -3.00; Rh 2.59 -0.35 -1.36; Rh 0.86 -2.46 -1.36"}}, {"site_under_the_outermost_atoms_Å": 4.5, "the_guest_lies": "in the site", "formation_energy_eV": {"rev-vdW-DF2": -0.59, "RPBE": -0.62, "BEEF-vdW": -0.68, "r²SCAN+rVV10": -0.59, "range": "0.09 eV, 15% of their mean size", "signs": "agree"}, "in_rev-vdW-DF2": {"move_off_the_site_Å": 0.01, "height_over_the_clean_face's_outermost_atoms_Å": -4.54, "nearest_neighbours_Å": {"Rh": [2.69, 2.69, 2.7, 2.7, 2.7, 2.7, 2.7, 2.71, 2.71, 2.71, 2.72, 2.72]}, "bader_charge_e": 1.52, "largest_move_of_a_film_atom_Å": 0.04, "it_and_its_neighbours_Å": "Mg 0.00 0.00 -4.54; Rh -0.85 2.44 -5.31; Rh -2.56 0.34 -5.31; Rh 0.87 1.02 -6.88; Rh -0.83 -1.06 -6.88; Rh 1.72 -1.40 -6.08; Rh 0.86 1.03 -2.20; Rh -0.84 -1.05 -2.20; Rh 2.56 -0.35 -3.74; Rh 0.85 -2.44 -3.74; Rh -1.72 1.40 -2.98; Rh 1.73 2.11 -4.54; Rh -1.72 -2.11 -4.54"}}], "run_times": ["rev-vdW-DF2 single points on a crystal at several volumes in VASP, 2 runs (1 to 2 atoms): 361 to 495 s each on 16 vCPUs (AMD EPYC).", "RPBE single points on a crystal at several volumes in VASP, 2 runs (1 to 2 atoms): 28 to 32 s each on 16 vCPUs (AMD EPYC, Intel Xeon).", "BEEF-vdW single points on a crystal at several volumes in VASP, 2 runs (1 to 2 atoms): 242 to 449 s each on 16 vCPUs (AMD EPYC, Intel Xeon).", "r²SCAN+rVV10 single points on a crystal at several volumes in VASP, 2 runs (1 to 2 atoms): 82 to 168 s each on 16 vCPUs (AMD EPYC).", "a search with the learned potential PET-MAD, 5 runs (56 atoms): 45 to 91 s each on 16 vCPUs (AMD EPYC, Intel Xeon).", "rev-vdW-DF2 relaxation of a slab in VASP, with the learned potential PET-MAD choosing the steps, 6 runs (56 atoms): 1,045 to 2,656 s each on 16 vCPUs (AMD EPYC).", "rev-vdW-DF2 single point on a slab in VASP, with Bader's charges by critic2, 5 runs (56 atoms): 820 to 1,722 s each on 16 vCPUs (AMD EPYC).", "RPBE, BEEF-vdW and r²SCAN+rVV10 single points on a slab in VASP, 5 runs (56 atoms): 2,964 to 6,563 s each on 16 vCPUs (AMD EPYC).", "rev-vdW-DF2 test for spin in VASP, 5 runs (56 atoms): 4,342 to 16,367 s each on 16 vCPUs (AMD EPYC)."]}